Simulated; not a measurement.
{"formula": "CuSF", "space_group": "P-1", "property": "orbital make-up of the electronic states", "method": {"name": "r²SCAN, with Löwdin's projections of the states", "program": "our DFT code", "known_error": "In our tests on 61 crystals, our DFT code and VASP agreed within 0.05 eV on a centre and 1 point on a share nine times in ten, but another choice of orbitals often changes a share by 10 to 60% of itself, and typically moves a centre by 0.1 eV, or by 0.3 for an early metal's d and 0.7 for a metal's p."}, "notes": ["Our DFT code projects the states on free atoms' orbitals, made orthogonal by Löwdin's method, and our own script averages over energy, so counts and shares are approximate.", "A shell's centre is the mean energy of the middle 80% of its filled states, over all its element's atoms, and its marks are the means around their 10% and 90% points. Its count includes its share of the bonds, so a formally empty shell has one too.", "What a shell has below the lowest energy that is counted, as in the 2s bands of N, O and F, is left out, so its count can be short.", "Energies are from the Fermi level, and states are counted down to −12 eV. A shell may have gaps between its marks, so its centre is a mean and needn't be a level. Weight in a distant band can pull a mark far out, and the centre too.", "Densities of states are of both spins, and are converged to about 5%, except beside narrow peaks and in dips. Those at the Fermi level are averaged over about 0.1 eV, so beside a steep edge they take in its tail.", "The rest of the states lies in shells that aren't named, such as most elements' outer s, or in no orbital, as between the atoms. Most metals' empty p shells aren't projected on, so their neighbours' counts and shares take in part of that weight.", "The remaining notes are on the crystal's structure and ground state.", "Without a U, r²SCAN can turn an insulating oxide or halide with moments into a metal."], "caution": "The crystal's structure or ground state is in some doubt; see the notes after the results.", "values": {"filled_shells": {"Cu 3d": {"electrons_per_atom": 9.4, "centre_eV": -2.31, "lower_mark_eV": -4.7, "upper_mark_eV": -1.0}, "S 3p": {"electrons_per_atom": 4.1, "centre_eV": -4.46, "lower_mark_eV": -6.8, "upper_mark_eV": -1.1}, "F 2p": {"electrons_per_atom": 5.7, "centre_eV": -4.64, "lower_mark_eV": -6.4, "upper_mark_eV": -2.0}}, "states_at_the_fermi_level_per_eV_per_atom": 0.25, "mean_states_per_eV_per_atom_in_ranges_from_the_fermi_level": {"−1.5 to 0 eV": 0.6, "−0.3 to 0 eV": 0.36, "0 to 0.3 eV": 0.22, "0 to 1.5 eV": 0.22}, "shares_at_the_fermi_level_percent": {"S 3p": 45, "Cu 3d": 42, "F 2p": 8, "the rest": 6}, "states_at_the_fermi_level_per_eV_per_atom_of_its_element": {"Cu 3d": 0.32, "S 3p": 0.34, "F 2p": 0.058}}, "structure": {"cell": {"a": 3.41, "b": 4.506, "c": 5.561, "alpha": 97.31, "beta": 94.57, "gamma": 90.08}, "sites": [["Cu", "1a", 0, 0, 0], ["Cu", "1h", 0.5, 0.5, 0.5], ["S", "2i", 0.0115, 0.1886, 0.6207], ["F", "2i", 0.4058, 0.2657, 0.1381]], "relaxed_in": "r²SCAN", "starting_structure": "a calculated one from the Open Quantum Materials Database"}, "ground_state": {"method": "r²SCAN", "program": "our DFT code", "energy_above_hull_meV_per_atom": 50, "magnetic_order": "antiferromagnetic"}, "notes_on_the_results": {"notes": ["Within 1.5 eV of the Fermi level the density of states, per eV and atom and averaged over about 0.1 eV, is highest (0.97) at −1.25 eV. It stays above half of that from −2.63 to −0.28 eV, which reaches beyond those 1.5 eV. Within 1.5 eV of the Fermi level it is lowest (0.042) at the upper end of that range.", "The remaining notes are on the crystal's structure and ground state.", "The crystal's relaxation began in space group P2/m with 6 atoms in the primitive cell, and didn't keep that symmetry.", "DFT often gives a metal weak moments that the real one lacks, so this one's may not be real."]}, "run_times": {"this_property": ["Our DFT code, r²SCAN single point with density of states (12 atoms, 352 k-points, 1,710-point k-mesh for the density of states, spin-polarised): 3.4 min on 16 vCPUs (Intel Xeon)."]}}